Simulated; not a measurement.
{"formula": "CaWON2", "space_group": "P1", "property": "Pockels effect", "method": {"name": "r²SCAN perturbation theory for χ⁽²⁾, the Raman tensors, the Born charges and the vibrations at Γ, in a clamped cell at 0 K and at low optical frequency", "program": "The DFT code, with our own scripts for combining those by Veithen, Gonze and Ghosez's formula", "known_error": "In our tests on three crystals whose gaps in r²SCAN are under 1.5 eV, CdSe's r was 0.9 times the measured one, GaAs's 1.4 times, and CuCl's had the wrong sign."}, "notes": ["r is in Voigt's notation, with x along a and y in the plane of a and b. Symmetry gives the entries that aren't listed, and all change sign in the inverted crystal.", "Each largest value is over all polarisations of the light and directions of the field. The field's sense, which isn't given, is the one that makes r positive, and its parts' signs follow that.", "A field E changes the refractive index n by −n³rE/2.", "A direction in square brackets is a lattice vector's.", "The electrons' and the ions' parts are given for the six largest entries only.", "The values leave out spin–orbit coupling."], "structure": {"cell": {"a": 5.516, "b": 5.533, "c": 9.632, "alpha": 74.29, "beta": 73.61, "gamma": 60.7}, "sites": [["Ca", "1a", 0, 0, 0], ["Ca", "1a", 0.2383, 0.2488, 0.2526], ["Ca", "1a", 0.4919, 0.49, 0.4991], ["Ca", "1a", 0.7449, 0.7788, 0.7348], ["W", "1a", 0.0939, 0.1504, 0.6344], ["W", "1a", 0.3542, 0.3984, 0.8727], ["W", "1a", 0.6291, 0.6328, 0.1173], ["W", "1a", 0.8778, 0.8561, 0.3672], ["O", "1a", 0.0791, 0.9032, 0.5303], ["O", "1a", 0.5181, 0.0271, 0.5312], ["O", "1a", 0.5618, 0.3766, 0.0441], ["O", "1a", 0.7846, 0.2494, 0.3019], ["N", "1a", 0.0203, 0.4843, 0.0339], ["N", "1a", 0.2112, 0.3155, 0.7521], ["N", "1a", 0.232, 0.717, 0.255], ["N", "1a", 0.2987, 0.7505, 0.7863], ["N", "1a", 0.487, 0.9447, 0.992], ["N", "1a", 0.6839, 0.8099, 0.2595], ["N", "1a", 0.7647, 0.2073, 0.7671], ["N", "1a", 0.9605, 0.4802, 0.502]], "relaxed_in": "r²SCAN", "starting_structure": "a calculated one from the Open Quantum Materials Database"}, "values": {"largest_r_pm_per_V": 45.1, "largest_n3r_pm_per_V": 1224, "largest_n3r_over_the_permittivity_along_the_field_pm_per_V": 22.5, "of_the_largest_r": {"light_polarised": "at θ = 18° from z and φ = −156° from x", "field": "at θ = 25° from z and φ = 175° from x", "electrons_part_pm_per_V": 4.79, "ions_part_pm_per_V": 40.3, "clamped_permittivity_along_the_field": 79.1, "vibrations_that_give_most": [{"frequency_cm-1": 254, "part_pm_per_V": 7.64, "kinetic_energy": "42% on N, 28% on O, 15% on Ca and 14% on W"}, {"frequency_cm-1": 111, "part_pm_per_V": 5.53, "kinetic_energy": "46% on W, 23% on Ca, 18% on O and 13% on N"}, {"frequency_cm-1": 119, "part_pm_per_V": 4.5, "kinetic_energy": "49% on W, 31% on Ca and 15% on N"}]}, "of_the_largest_n3r": {"light_polarised": "at θ = 26° from z and φ = −171° from x", "field": "at θ = 29° from z and φ = 173° from x", "refractive_index": 3.022, "r_pm_per_V": 44.3, "electrons_part_pm_per_V": 4.53, "ions_part_pm_per_V": 39.8, "vibrations_that_give_most": [{"frequency_cm-1": 254, "part_pm_per_V": 7.21, "kinetic_energy": "42% on N, 28% on O, 15% on Ca and 14% on W"}, {"frequency_cm-1": 119, "part_pm_per_V": 5.28, "kinetic_energy": "49% on W, 31% on Ca and 15% on N"}]}, "of_the_largest_n3r_over_the_permittivity": {"light_polarised": "along [101]", "field": "at θ = 36° from z and φ = 0° from x", "refractive_index": 2.958, "r_pm_per_V": 35.9, "electrons_part_pm_per_V": 5.9, "ions_part_pm_per_V": 30.0, "clamped_permittivity_along_the_field": 41.3, "vibrations_that_give_most": [{"frequency_cm-1": 254, "part_pm_per_V": 3.83, "kinetic_energy": "42% on N, 28% on O, 15% on Ca and 14% on W"}, {"frequency_cm-1": 66, "part_pm_per_V": 3.22, "kinetic_energy": "52% on N, 18% on Ca, 18% on W and 12% on O"}]}, "r_pm_per_V": {"r33": -42.0, "r13": -23.3, "r51": -17.1, "r23": -13.4, "r31": 10.6, "r12": -8.92, "r22": 8.37, "r42": -8.33, "r63": -6.74, "r11": -5.16, "r32": -5.11, "r62": -3.41, "r41": -3.15, "r52": -3.06, "r43": 1.54, "r61": 1.19, "r21": -0.66, "r53": -0.29}, "electrons_parts_pm_per_V": {"r33": -5.23, "r13": -2.61, "r51": -2.84, "r23": -1.58, "r31": -0.6, "r12": -0.39}, "ions_parts_pm_per_V": {"r33": -36.8, "r13": -20.7, "r51": -14.3, "r23": -11.8, "r31": 11.2, "r12": -8.52}, "refractive_indices_for_light_polarised": {"at θ = 76° from z and φ = −92° from x": 2.817, "at θ = 27° from z and φ = 27° from x": 2.941, "at θ = 68° from z and φ = 172° from x": 3.127}}, "ground_state": {"method": "r²SCAN", "program": "dft", "energy_above_hull_meV_per_atom": 0, "magnetic_order": "none"}, "notes_on_the_results": {"notes": ["The electrons' response keeps r²SCAN's own gap, which is about 1.1 eV on its k-mesh, though a mesh can miss the band edges. The cell is clamped, as above its acoustic resonances, so the part that a piezoelectric strain adds is left out.", "The remaining notes are on the crystal's structure and ground state.", "At its size, the gap in r²SCAN is typically 20 to 40% too narrow, by our tests, and can be under half the real one."]}, "run_times": {"this_property": ["r²SCAN DFPT Raman tensors and χ⁽²⁾ with their ground state (20 atoms, 48 k-points, 144-point k-mesh for the density and further k-points of its own for the field's response): 8.3 min on 16 vCPUs (AMD EPYC).", "r²SCAN DFPT Γ-point phonons, permittivity and Born charges with their ground state (20 atoms, 108 k-points, further k-points of its own for the field's response): 2.9 min on 16 vCPUs (AMD EPYC).", "Together these used 3.0 vCPU-hours."]}}